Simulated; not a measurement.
{"formula": "Cs3AsS4", "space_group": "Pnma", "property": "relaxed structure and formation energy", "method": {"name": "r²SCAN+rVV10", "program": "dft"}, "notes": ["A learned potential took the relaxation's first steps, and DFT finished it. No distortion of lower symmetry was looked for, except any that an order of spins or orbitals brings, so the crystal may be unstable against one.", "The hull is built from a list of measured and predicted phases of these elements, in the same method. Most of those were relaxed by a learned potential and then loosely by DFT, which in a few left the potential's cell as it was.", "A label such as Cs1 counts that element's sites, in the structure's order.", "The formation energy is relative to bcc Cs, grey As and orthorhombic S₈.", "Our list of phases has no other structure of this formula, so none was compared.", "The gap in r²SCAN+rVV10 is typically 20 to 30% too narrow, by our tests."], "values": {"formation_energy_eV_per_atom": -1.112, "energy_above_hull_meV_per_atom": 0, "cohesive_energy_eV_per_atom": 3.32, "band_gap_eV": 2.69, "gap_is_direct": true, "least_direct_gap_eV": 2.69, "density_g_per_cm3": 3.68, "volume_Å3_per_atom": 33.94, "magnetic_order": "none", "dimensions_of_bonding": 3, "is_polar": false, "nearest_neighbours_Å": {"As–S": 2.17, "Cs–S": 3.41}, "neighbours": {"Cs1": "9 S (5 at 3.41 to 3.66 and 4 at 4.21 to 4.28 Å) and 2 Cs at 4.05 Å", "Cs2": "7 S at 3.47 to 3.62 Å [1 more S at 4.36 Å]", "As": "4 S (3 at 2.17 and 1 at 2.18 Å) [AsS₄ tetrahedron]", "S1": "1 As at 2.18 Å and 6 Cs at 3.50 to 3.62 Å", "S2": "1 As at 2.17 Å and 5 Cs (1 at 3.41 and 4 at 3.47 Å)", "S3": "1 As at 2.17 Å and 7 Cs (4 at 3.50 to 3.66 and 3 at 4.21 to 4.36 Å)"}, "shortest_distances_of_other_pairs_Å": {"Cs–As": 3.95}, "lowest_mixture_of_other_formulas": [{"formula": "Cs3AsS3", "space_group": "P2_1/c", "share_of_atoms": 0.625, "formation_energy_eV_per_atom": -1.158, "structure_is_by_analogy": true}, {"formula": "Cs2AsS5", "space_group": "P-1", "share_of_atoms": 0.286, "formation_energy_eV_per_atom": -0.773, "structure_is_by_analogy": true}, {"formula": "Cs2S3", "space_group": "Cmc2_1", "share_of_atoms": 0.089, "formation_energy_eV_per_atom": -1.021, "structure_is_from": "the Materials Project"}], "energy_above_that_mixture_meV_per_atom": -76}, "structure": {"cell": {"a": 9.691, "b": 11.579, "c": 9.68}, "sites": [["Cs", "4c", 0.1577, 0.25, 0.0938], ["Cs", "8d", 0.0373, 0.5391, 0.2956], ["As", "4c", 0.2255, 0.25, 0.522], ["S", "4c", 0.018, 0.25, 0.4343], ["S", "4c", 0.2129, 0.25, 0.746], ["S", "8d", 0.1682, 0.5948, 0.9551]], "relaxed_in": "r²SCAN+rVV10", "before_relaxation": {"source": "a calculated one from the Alexandria database", "space_group": "Pnma", "cell": {"a": 9.907, "b": 11.876, "c": 10.006}, "sites": [["Cs", "4c", 0.1507, 0.25, 0.0855], ["Cs", "8d", 0.0425, 0.5429, 0.2949], ["As", "4c", 0.2267, 0.25, 0.5183], ["S", "4c", 0.0236, 0.25, 0.4284], ["S", "4c", 0.2096, 0.25, 0.7376], ["S", "8d", 0.1661, 0.5967, 0.9567]]}}, "notes_on_the_results": {"notes": ["The relaxed crystal is itself among the listed phases, one from Alexandria.", "No moments survive from a start with parallel spins.", "The band gap is direct, at Γ."], "on_the_method": {"known_error": "On compounds with a large volume per atom in our tests, it missed measured formation enthalpies by 0.06 eV per atom and volumes by 1.7% on average. Its competing phases and elements may have used any of our builds. Put on one zero, their energies agreed within 0.13 meV per atom in nine of ten, but about one magnetic run in fifty ended in another state."}}, "run_times": {"relaxation_and_ground_state": ["The learned potential PET-MAD, first guess at the structure, which DFT may not use (32 atoms): 13 s on 4 vCPUs (AMD EPYC).", "r²SCAN+rVV10 single point, 2 runs (32 atoms): 9 s (36 k-points) and 16 s (8 k-points, spin-polarised) on 16 vCPUs.", "r²SCAN+rVV10 relaxation (32 atoms, 8 k-points, 6 steps): 17 s on 16 vCPUs (Intel Xeon).", "r²SCAN+rVV10 single point with band energies, 2 runs (32 atoms, 8 k-points): 13 s (bands at 8 k-points) and 18 s (bands at 46 k-points) on 16 vCPUs.", "Together these used 20 vCPU-minutes."]}}